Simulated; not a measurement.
{"formula": "RbAgScBr5", "space_group": "C2/c", "property": "spin–orbit splittings at the band edges", "method": {"name": "r²SCAN with spin–orbit coupling", "program": "dft", "known_error": "In our tests on 11 semiconductors with no atom heavier than tellurium, r²SCAN's split-off energies were typically 5% under the measured ones (in Carrier and Wei, arXiv:cond-mat/0403409), while its gaps are usually too narrow, and its spin splittings have had only one test against measurement (Sakano et al., arXiv:1205.3005)."}, "notes": ["The bands, and so the gap, were made self-consistent with spin–orbit coupling, with no atom moved.", "The crystal has an inversion, which with time reversal keeps every level twofold, so no band's spins are split.", "The remaining notes are on the crystal's structure and ground state.", "r²SCAN+rVV10 puts Cu's and Ag's filled d levels too high, so such a compound's gap is typically 1 to 2 eV too narrow, and can close."], "values": {"r²SCAN_gap_without_the_coupling_eV": 2.52, "r²SCAN_gap_with_the_coupling_eV": 2.48, "valence_top_at": "Γ", "conduction_bottom_at": "Γ", "valence_spin_splitting_meV": 0, "valence_spin_splitting_coefficient_α_eV_Å": 0, "conduction_spin_splitting_meV": 0, "conduction_spin_splitting_coefficient_α_eV_Å": 0}, "structure": {"cell": {"a": 8.671, "b": 12.372, "c": 9.955, "beta": 106.8}, "sites": [["Rb", "4e", 0, 0.3556, 0.25], ["Ag", "4e", 0, 0.6693, 0.25], ["Sc", "4a", 0, 0, 0], ["Br", "4e", 0, 0.0767, 0.25], ["Br", "8f", 0.1099, 0.1913, 0.5931], ["Br", "8f", 0.1985, 0.4344, 0.9674]], "relaxed_in": "r²SCAN+rVV10", "starting_structure": "a calculated one from the Alexandria database"}, "ground_state": {"method": "r²SCAN+rVV10", "program": "dft", "energy_above_hull_meV_per_atom": 52, "magnetic_order": "none"}, "notes_on_the_results": {"notes": ["Without the coupling, neither edge is a threefold level that lies clear of the other bands, so no split-off energy is given."]}, "run_times": {"this_property": ["r²SCAN single point (16 atoms, 18 k-points): 8 s on 4 vCPUs (AMD EPYC).", "r²SCAN single point (16 atoms, 84 k-points): 8 s on 16 vCPUs (AMD EPYC).", "r²SCAN single point with band energies (16 atoms, 18 k-points, bands at 55 k-points): 7 s on 16 vCPUs (AMD EPYC).", "r²SCAN single point with band energies (16 atoms, 18 k-points, bands at 5 k-points): 9 s on 4 vCPUs (AMD EPYC).", "r²SCAN+SOC single point with band energies (16 atoms, 18 k-points, with a search for the band edges over many further k-points): 11 s on 16 vCPUs (Intel Xeon).", "Together these used 8.1 vCPU-minutes."]}}